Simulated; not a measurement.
{"formula": "LaNi2Ge2", "space_group": "I4/mmm", "property": "surface energy and work function", "of": {"face": "(0 0 1)", "termination": "half a plane of La, with Ge at 1.35 Å beneath it as cut"}, "method": {"name": "r²SCAN on a slab", "program": "dft", "known_error": "In our r²SCAN tests, work functions were 0.2 eV too low on average and up to 0.7 (37 faces of 16 crystals), and five elements' mean surface energies within 21% of measurement; compounds' are untested."}, "notes": ["The slab has no spin, so any moment that Ni would take up at the face is left out.", "The surface stress is rough: in our test on one face of a metal, it went from 0.8 to 1.9 N/m with the mesh and the thickness.", "The cut leaves half of one plane on each side, and a face that ends in a whole plane can have very different values.", "The cut breaks 22.9 La–Ge (3.25 Å), 22.9 La–Ni (3.24 Å) and 5.7 Ge–Ge (2.70 Å) bonds per nm², for the two new faces together.", "The slab is bare and stoichiometric. A learned potential (PET-OMat) chose its cut and starting positions, from which r²SCAN relaxed it. A reconstruction may have been missed, and no other thickness was tried."], "values": {"surface_energy_J_per_m2": 1.34, "work_function_eV": 2.32, "tensile_surface_stress_averaged_over_directions_N_per_m": 1.2, "outer_atoms_move_out_from_slab_middle_A": {"La": -0.35}}, "structure": {"cell": {"a": 4.18, "c": 9.919}, "sites": [["La", "2a", 0, 0, 0], ["Ni", "4d", 0, 0.5, 0.25], ["Ge", "4e", 0, 0, 0.3637]], "relaxed_in": "r²SCAN", "starting_structure": "a calculated one from the Materials Project", "slab": {"atoms": 30, "thickness_A": 14.9, "surface_cell": {"a": 4.18, "b": 8.36, "gamma": 90.0}}}, "ground_state": {"method": "r²SCAN", "program": "dft", "energy_above_hull_meV_per_atom": 0, "magnetic_order": "none"}, "notes_on_the_results": {"notes": ["Another cut of this face gives 1.3 J/m², as the mean of its two sides."]}, "run_times": {"this_property": ["The learned potential PET-OMat, first guess at the structure, which DFT may not use (5 atoms): 9 s on 4 vCPUs (Intel Xeon).", "The learned potential PET-OMat, screening and relaxations of candidate slabs, 3 runs (at most 112 atoms): from 46 s (1 face) to 3.3 min (12 faces) on 16 vCPUs, summing to 4.9 min.", "r²SCAN relaxation in a fixed cell, 5 runs (cell with vacuum): from 20 s (15 atoms, 81 k-points, 5 steps) to 1.8 min (40 atoms, 36 k-points, 8 steps) on 16 vCPUs (AMD EPYC), summing to 4.7 min.", "r²SCAN single point, 6 runs: from 29 s (10 atoms, 1,326 k-points) to 90 s (40 atoms, 78 k-points, cell with vacuum) on 16 vCPUs (AMD EPYC), summing to 5.4 min.", "r²SCAN single point, 4 runs: from 42 s (5 atoms, 2,366 k-points) to 72 s (5 atoms, 2,275 k-points) on 4 vCPUs (AMD EPYC), summing to 3.6 min.", "Together these used 4.2 vCPU-hours.", "These runs were for 5 cuts of its faces together."]}}